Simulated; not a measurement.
{"formula": "Sr2PtAuN", "space_group": "P4/mmm", "property": "Bader charges", "method": {"name": "r²SCAN, with Bader's analysis of the density", "program": "our DFT code", "known_error": "In our tests on over 100 crystals, our DFT code's and VASP's mean charges of an element differed by 0.01 e in the median, and by about 0.3 e at most, in perchlorates, where our DFT code's match a calculation with all the electrons."}, "notes": ["A Bader charge is not an oxidation state: in a salt it's usually smaller, and in an alloy it also counts how the atoms share the space.", "Our own script averages the atoms' charges, and gives any maximum of the density on a bond between two like atoms of a non-metal or metalloid to those atoms.", "Electrons between the atoms, as in an electride, count as an atom's unless the density has a maximum there.", "The values leave out spin–orbit coupling."], "values": {"mean_charges_e": {"Sr": 1.42, "Pt": -0.31, "Au": -1.21, "N": -1.31}, "mean_basin_volumes_Å3": {"Sr": 18.4, "Pt": 26.6, "Au": 35.2, "N": 12.7}}, "structure": {"cell": {"a": 5.383, "c": 3.843}, "sites": [["Sr", "2e", 0, 0.5, 0.5], ["Pt", "1a", 0, 0, 0], ["Au", "1c", 0.5, 0.5, 0], ["N", "1b", 0, 0, 0.5]], "relaxed_in": "r²SCAN", "starting_structure": "a calculated one from the Alexandria database"}, "ground_state": {"method": "r²SCAN", "program": "our DFT code", "energy_above_hull_meV_per_atom": 33, "magnetic_order": "none"}, "run_times": {"this_property": ["Our DFT code, r²SCAN single point with Bader charges (5 atoms, 784 k-points): 12 s on 4 vCPUs (AMD EPYC)."]}}